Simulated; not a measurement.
{"formula": "SrYCuTe3", "space_group": "P2_1/m", "property": "relaxed structure and formation energy", "method": {"name": "r²SCAN+rVV10", "program": "dft"}, "notes": ["The values with spin–orbit coupling rest on a further run, with no atom moved. All the others leave it out.", "The hull is built from a list of measured and predicted phases of these elements, in the same method. Most of those were relaxed by a learned potential and then loosely by DFT, which in a few left the potential's cell as it was.", "In our tests the cohesive energies of 22 transition metals missed by 0.4 eV per atom on average, and a compound carries its elements' errors in proportion.", "A label such as Te1 counts that element's sites, in the structure's order.", "The formation energy is relative to fcc Sr (ferromagnetic in r²SCAN+rVV10, unlike the real metal; the moments lower that metal by about 8 meV per Sr atom), hcp Y (ferromagnetic in r²SCAN+rVV10, unlike the real metal; the moments lower that metal by about 40 meV per Y atom), fcc Cu and trigonal Te.", "r²SCAN+rVV10 puts Cu's and Ag's filled d levels too high, so such a compound's gap is typically 0.6 to 1.1 eV too narrow, and can close."], "caution": "Some of these results are doubtful; see the notes after them.", "structure": {"cell": {"a": 9.071, "b": 4.318, "c": 9.628, "beta": 103.74}, "sites": [["Sr", "2e", 0.1855, 0.25, 0.2452], ["Y", "2e", 0.674, 0.25, 0.1634], ["Cu", "2e", 0.0746, 0.25, 0.5771], ["Te", "2e", 0.0977, 0.25, 0.8629], ["Te", "2e", 0.5643, 0.25, 0.8312], ["Te", "2e", 0.7756, 0.25, 0.484]], "relaxed_in": "r²SCAN+rVV10", "before_relaxation": {"source": "a calculated one from the Open Quantum Materials Database", "space_group": "P2_1/m", "cell": {"a": 8.496, "b": 4.307, "c": 10.503, "beta": 105.93}, "sites": [["Sr", "2e", 0.2397, 0.25, 0.3001], ["Y", "2e", 0.6923, 0.25, 0.1585], ["Cu", "2e", 0.0747, 0.25, 0.5864], ["Te", "2e", 0.0557, 0.25, 0.8372], ["Te", "2e", 0.5715, 0.25, 0.851], ["Te", "2e", 0.7511, 0.25, 0.4566]]}}, "values": {"formation_energy_eV_per_atom": -1.403, "energy_above_hull_meV_per_atom": 15, "cohesive_energy_eV_per_atom": 4.39, "band_gap_eV": 0.56, "gap_is_direct": true, "least_direct_gap_eV": 0.56, "density_g_per_cm3": 5.65, "volume_Å3_per_atom": 30.53, "magnetic_order": "none", "formation_energy_with_spin_orbit_eV_per_atom": -1.394, "band_gap_with_spin_orbit_eV": 0.49, "least_direct_gap_with_spin_orbit_eV": 0.49, "dimensions_of_bonding": 3, "is_polar": false, "nearest_neighbours_Å": {"Cu–Te": 2.65, "Y–Te": 3.0, "Sr–Te": 3.33}, "neighbours": {"Sr": "7 Te (2 at 3.33, 4 at 3.34 and 1 at 3.58 Å) and 1 Cu at 3.57 Å", "Y": "6 Te at 3.00 to 3.12 Å [YTe₆ octahedron]", "Cu": "4 Te (1 at 2.65, 2 at 2.69 and 1 at 2.71 Å) and 2 Cu at 2.78 Å [CuTe₄ tetrahedron, angles 100 to 117°]", "Te1": "1 Cu at 2.71 Å, 2 Y at 3.04 Å and 3 Sr (2 at 3.33 and 1 at 3.58 Å)", "Te2": "3 Y (2 at 3.06 and 1 at 3.12 Å) and 2 Sr at 3.34 Å", "Te3": "3 Cu (1 at 2.65 and 2 at 2.69 Å), 1 Y at 3.00 Å and 2 Sr at 3.34 Å"}, "shortest_distances_of_other_pairs_Å": {"Y–Cu": 3.66}, "lowest_mixture_of_other_formulas": [{"formula": "SrY2Te4", "space_group": "Pnma", "share_of_atoms": 0.583, "formation_energy_eV_per_atom": -1.789, "structure_is_by_analogy": true}, {"formula": "Cu7Te4", "space_group": "P-3m1", "share_of_atoms": 0.229, "formation_energy_eV_per_atom": -0.071, "structure_is_from": "OQMD"}, {"formula": "SrTe", "space_group": "Fm-3m", "share_of_atoms": 0.167, "formation_energy_eV_per_atom": -2.04, "structure_is_from": "the Materials Project"}, {"formula": "Cu", "share_of_atoms": 0.021}], "energy_above_that_mixture_meV_per_atom": -4}, "notes_on_the_results": {"notes": ["DFT reaches this structure both by itself and after a learned potential has taken the relaxation's first steps. No distortion of lower symmetry was looked for, except any that an order of spins or orbitals brings, so the crystal may be unstable against one.", "With a gap as narrow as this crystal's, r²SCAN+rVV10 can put the wrong valley lowest, as it does in Ge.", "The crystal's relaxation moved far from the starting structure.", "Through its 7 Te, Sr shares faces with 2 Sr, edges with 2 Sr, 4 Y and 3 Cu, and corners with 6 Y and 3 Cu. Through its 6 Te, Y shares edges with 4 Sr, 4 Y and 2 Cu, and corners with 6 Sr and 1 Cu. Through its 4 Te, Cu shares edges with 3 Sr, 2 Y and 2 Cu, and corners with 3 Sr, 1 Y and 2 Cu (Cu–Te–Cu 107°).", "The crystal lies 15 meV per atom above another structure of this formula, one from our own calculations in space group Cmcm. That structure has a formation energy of −1.418 eV per atom and 29.4 Å³ per atom, and is listed with 12 atoms in its primitive cell. On its own mesh of k-points, that structure's gap is 0.8 eV in r²SCAN+rVV10 (a full calculation, which looks between those k-points, may find it up to 1 eV narrower, or closed).", "No moments survive from a start with parallel spins.", "The band gap is direct, at Γ."], "on_the_method": {"known_error": "On compounds with a large volume per atom in our tests, it missed measured formation enthalpies by 0.06 eV per atom and volumes by 1.7% on average. Its competing phases and elements may have used any of our builds. Put on one zero, their energies agreed within 0.13 meV per atom in nine of ten, but about one magnetic run in fifty ended in another state."}}, "run_times": {"relaxation_and_ground_state": ["The learned potential PET-MAD, first guess at the structure, which DFT may not use (12 atoms): 12 s on 4 vCPUs (Intel Xeon).", "r²SCAN+rVV10 single point, 3 runs (12 atoms): from 16 s (36 k-points) to 24 s (30 k-points, spin-polarised) on 4 vCPUs (Intel Xeon), summing to 64 s.", "r²SCAN+rVV10 single point, 3 runs (12 atoms): from 5 s (100 k-points) to 21 s (128 k-points) on 16 vCPUs, summing to 32 s.", "r²SCAN+rVV10 relaxation, 3 runs (12 atoms): from 8 s (24 k-points, 2 steps) to 30 s (48 k-points, 5 steps) on 16 vCPUs (Intel Xeon), summing to 52 s.", "r²SCAN+rVV10 single point with band energies, 2 runs (12 atoms, 72 k-points): 10 s (bands at 23 k-points) and 33 s (bands at 135 k-points) on 16 vCPUs (Intel Xeon).", "r²SCAN+rVV10+SOC single point with band energies (12 atoms, 36 k-points, bands at 14 k-points): 11 s on 16 vCPUs (AMD EPYC).", "Together these used 42 vCPU-minutes."]}}